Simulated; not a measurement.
{"material": "amorphous SiO₂/largely crystalline HfO₂ with an oxide layer of 50% Ra and 50% Th", "family": "dipole layers between amorphous silica and largely crystalline hafnia", "design": {"dopant": "Ra", "codopant": "Th", "share": 50}, "added_cations_1e14_per_cm2": {"Ra": 3.63, "Th": 3.63}, "method": "Learned potentials made this structure. NEP89 quenched the two films, and PET-MAD relaxed them, and then, with every mass set to 25 u, melted the middle of the stack at 5000 K, held it at 3200 K for 4.5 ps, cooled it to 1400 K in 9 ps and then to 100 K, and relaxed it. r²SCAN at 500 eV (PAW, Γ point, dipole correction) then relaxed it for up to 12 steps, towards 0.12 eV/Å. Atoms tagged 0 stayed where the potentials put them, and those tagged 2 moved as one body. The undoped stacks' and crystalline oxides' values were calculated beforehand in the DFT code, with the same PAW files. A threshold shift is the vacuum step of a blank, which is the same stack with a layer of HfO₂, less this stack's.", "check_against_measurements": "This method missed its check: for six elements, differences between mean shifts were 0.32 V off, where 0.25 was allowed and predicting no change gives 0.44. That supports a large change's direction, and not its size. The other quantities are unchecked. No measured shift was compared for Ra. No measured shift was compared for Th.", "limits": "There is no silicon channel, gate metal or fixed charge, and the layer was put at the interface by hand. The potentials have no explicit long-range electrostatics. PET-MAD's energies favour large dipoles more than r²SCAN's do, so it probably exaggerates differences between layers. The slab's free faces can set its gap. The melt's height is fixed by an assumed volume for each oxide, which the added thickness mostly repeats.", "note": "This is one small glass. Its step scatters from glass to glass by 0.6 to 1.2 V, depending on the layer, so only the mean of many is a prediction. A state's shares are as the DFT code divides it among the atoms, and another division would give other shares.", "zero_of_the_shifts": "The blank only adds HfO₂ to HfO₂, which should shift nothing, yet its vacuum step lies 0.26 ± 0.05 V from that of the stack with no layer, for an unknown cause. So the zero of these shifts is unsure by about that much, and those from the blank were mostly more negative than the measured ones.", "threshold_shift_of_all_cells_V": {"mean": -0.759, "standard_error": 0.076, "cells": 128, "mean_from_the_stack_with_no_layer": -0.494}, "r2SCAN": {"vacuum_step_hafnia_less_silica_eV": -0.123, "slab_gap_eV": 4.147, "highest_filled_state_shares": {"O": 0.96, "Si": 0.0, "Hf": 0.04, "Th": 0.0, "Ra": 0.0}, "lowest_empty_state_shares": {"O": 0.59, "Si": 0.06, "Hf": 0.13, "Th": 0.17, "Ra": 0.05}, "threshold_shift_V": -1.305, "largest_force_left_eV_per_angstrom": 0.114, "dopants": {"Ra": {"effective_coordination_number": 6.08, "oxygen_bond_angstrom": 2.813, "share_of_its_oxygens_on_Si": 0.12, "share_of_its_oxygens_on_Hf": 0.88}, "Th": {"effective_coordination_number": 4.71, "oxygen_bond_angstrom": 2.293, "share_of_its_oxygens_on_Si": 0.47, "share_of_its_oxygens_on_Hf": 0.58}}, "Si_O_Si_bridges": 43, "oxygens_on_one_Si": 10, "O_O_bonds": 0}, "structure_from_the_learned_potentials": {"cell_angstrom": [10.5, 10.5, 30.0], "elements": "O Si Si Si O O O Si O O O Si Si O Si O Si Si Si O Si O O Si O O O Si Si O O O O O Si O O Si O O Si O O O O Si O O Si O O O O Si O Si O O O Si Si O O Si O O O O O O O O O O O O O O O Hf O O O Hf O O O Hf O O Hf O Hf O O O O Hf O O O Hf O O Hf O O Hf Hf Hf O O O Hf O Hf O O O O O Hf Hf Hf Hf O O O Hf Hf O O Hf O O O Hf Hf Hf O Hf O O O O O Th O O O Ra O O Ra Th O O Ra Th O O Th Ra O", "tags": "00111100000110111001000110100110001110100111110011010100111110001101111012212111111212121221211121122221122121122121221212122111122212221121222111111111111111111111", "positions_angstrom": [[3.377, 3.662, 5.972], [4.443, 4.417, 6.956], [7.197, 6.655, 9.098], [2.122, 1.264, 10.889], [7.027, 6.495, 15.188], [0.425, 6.211, 11.616], [4.053, 10.207, 8.421], [3.452, 9.07, 7.418], [10.32, 10.194, 5.786], [0.429, 7.787, 7.069], [9.6, 4.135, 7.283], [4.945, 8.306, 12.152], [4.236, 10.05, 10.012], [0.727, 4.237, 5.328], [1.806, 8.088, 16.356], [2.792, 10.301, 10.706], [0.44, 7.834, 11.417], [1.226, 7.245, 8.417], [0.24, 4.218, 8.402], [2.422, 7.953, 14.849], [5.361, 7.169, 6.9], [0.87, 9.965, 8.24], [9.397, 2.346, 5.295], [8.516, 9.113, 10.467], [0.643, 1.317, 10.164], [4.699, 8.564, 6.514], [7.617, 3.582, 11.222], [9.644, 3.925, 5.697], [10.428, 0.563, 8.916], [9.43, 8.41, 11.567], [9.146, 10.369, 9.625], [4.219, 6.012, 6.833], [7.773, 5.666, 7.928], [6.551, 6.678, 5.908], [0.84, 4.722, 11.179], [6.755, 5.885, 10.448], [10.396, 3.99, 9.978], [0.819, 9.331, 6.74], [1.907, 1.536, 12.453], [2.749, 7.837, 8.256], [1.814, 3.294, 6.175], [8.131, 7.927, 9.443], [1.211, 8.748, 12.491], [5.201, 9.794, 12.794], [3.795, 0.164, 18.803], [3.107, 6.781, 13.899], [6.019, 4.172, 6.563], [0.948, 5.666, 8.513], [6.156, 0.266, 11.865], [5.299, 0.658, 10.54], [9.992, 1.498, 7.662], [7.4, 9.88, 11.346], [1.41, 1.772, 5.764], [3.633, 3.792, 10.018], [2.364, 9.515, 6.29], [7.235, 5.285, 6.418], [3.583, 7.579, 12.582], [3.1, 2.281, 10.141], [0.79, 7.924, 9.827], [6.399, 4.596, 11.372], [6.106, 6.28, 13.932], [4.112, 3.984, 8.481], [5.928, 7.349, 8.428], [10.37, 1.303, 6.081], [6.152, 7.422, 12.756], [0.428, 3.767, 12.436], [1.483, 3.366, 7.773], [6.621, 1.525, 12.716], [4.798, 8.606, 10.559], [6.165, 4.898, 13.009], [2.396, 4.674, 10.644], [8.346, 4.826, 5.302], [8.909, 0.68, 20.969], [3.463, 5.096, 22.888], [10.462, 10.345, 22.885], [7.001, 1.671, 19.008], [6.962, 7.624, 22.697], [5.306, 5.904, 21.06], [0.651, 4.515, 15.935], [3.265, 9.813, 20.49], [1.644, 0.406, 21.093], [0.17, 3.334, 19.379], [0.277, 7.68, 16.667], [10.463, 3.622, 24.273], [0.01, 0.592, 18.885], [8.711, 2.329, 24.645], [4.844, 2.348, 17.637], [1.712, 0.959, 23.167], [3.189, 2.755, 19.943], [5.212, 7.581, 24.653], [3.463, 3.621, 24.27], [5.483, 3.399, 20.726], [5.214, 0.958, 23.167], [2.843, 7.306, 17.316], [3.526, 5.318, 18.94], [9.021, 10.231, 16.416], [3.461, 2.37, 22.684], [4.942, 1.775, 19.594], [6.788, 4.687, 18.498], [1.716, 4.769, 24.704], [3.462, 10.343, 22.882], [8.712, 6.214, 23.185], [1.712, 2.328, 24.638], [3.724, 0.728, 14.702], [2.182, 6.926, 19.3], [8.713, 10.025, 24.701], [10.463, 5.098, 22.892], [6.967, 4.756, 20.561], [10.462, 8.878, 24.28], [10.444, 9.896, 20.668], [9.214, 8.842, 19.294], [5.212, 2.327, 24.639], [10.455, 2.374, 22.686], [9.19, 1.491, 15.402], [5.213, 4.768, 24.703], [10.331, 4.9, 20.533], [10.454, 7.625, 22.698], [8.71, 7.582, 24.659], [3.772, 7.995, 20.003], [6.961, 2.372, 22.685], [8.839, 2.562, 17.279], [8.712, 0.962, 23.17], [6.762, 2.804, 17.253], [5.215, 6.21, 23.181], [6.964, 3.621, 24.273], [8.575, 3.558, 20.624], [5.976, 7.56, 17.777], [0.3, 6.097, 19.043], [10.214, 9.447, 17.692], [3.463, 8.877, 24.276], [6.964, 5.097, 22.889], [1.714, 10.024, 24.698], [9.058, 2.035, 19.399], [5.211, 10.024, 24.699], [1.71, 7.582, 24.651], [8.714, 4.77, 24.705], [1.401, 3.798, 14.378], [3.7, 4.454, 20.773], [6.963, 8.876, 24.279], [1.83, 5.632, 21.035], [1.713, 6.211, 23.181], [6.963, 10.344, 22.885], [3.46, 7.622, 22.696], [8.602, 6.044, 20.995], [6.742, 1.47, 15.715], [4.931, 4.004, 10.968], [1.596, 10.436, 13.983], [1.639, 9.713, 16.511], [5.95, 4.07, 15.888], [4.547, 6.394, 14.652], [5.126, 9.804, 16.506], [0.722, 1.827, 15.212], [1.372, 8.812, 19.554], [6.712, 8.628, 20.258], [5.061, 5.834, 17.176], [8.694, 2.982, 14.146], [2.176, 5.553, 13.655], [1.996, 2.47, 17.633], [9.029, 2.224, 12.19], [5.05, 0.327, 21.026], [9.708, 0.556, 13.596], [5.1, 2.513, 14.384], [9.134, 5.676, 16.826], [3.234, 3.424, 15.0]]}, "structure_after_r2SCAN": {"cell_angstrom": [10.5, 10.5, 30.0], "elements": "O Si Si Si O O O Si O O O Si Si O Si O Si Si Si O Si O O Si O O O Si Si O O O O O Si O O Si O O Si O O O O Si O O Si O O O O Si O Si O O O Si Si O O Si O O O O O O O O O O O O O O O Hf O O O Hf O O O Hf O O Hf O Hf O O O O Hf O O O Hf O O Hf O O Hf Hf Hf O O O Hf O Hf O O O O O Hf Hf Hf Hf O O O Hf Hf O O Hf O O O Hf Hf Hf O Hf O O O O O Th O O O Ra O O Ra Th O O Ra Th O O Th Ra O", "tags": "00111100000110111001000110100110001110100111110011010100111110001101111012212111111212121221211121122221122121122121221212122111122212221121222111111111111111111111", "positions_angstrom": [[3.377, 3.662, 5.972], [4.443, 4.417, 6.956], [7.195, 6.631, 9.096], [2.14, 1.202, 10.93], [7.088, 6.201, 15.114], [0.378, 6.108, 11.592], [4.053, 10.207, 8.421], [3.452, 9.07, 7.418], [10.32, 10.194, 5.786], [0.429, 7.787, 7.069], [9.6, 4.135, 7.283], [4.999, 8.132, 12.079], [4.23, 9.984, 10.011], [0.727, 4.237, 5.328], [2.041, 7.581, 16.243], [2.779, 10.232, 10.683], [0.453, 7.728, 11.409], [1.226, 7.245, 8.417], [0.24, 4.218, 8.402], [2.55, 7.504, 14.703], [5.361, 7.169, 6.9], [0.87, 9.965, 8.24], [9.397, 2.346, 5.295], [8.56, 9.051, 10.444], [0.646, 1.267, 10.201], [4.699, 8.564, 6.514], [7.61, 3.364, 10.992], [9.644, 3.925, 5.697], [10.428, 0.563, 8.916], [9.471, 8.371, 11.558], [9.152, 10.337, 9.611], [4.219, 6.012, 6.833], [7.773, 5.666, 7.928], [6.551, 6.678, 5.908], [0.866, 4.634, 11.172], [6.778, 5.792, 10.401], [10.396, 3.952, 9.954], [0.819, 9.331, 6.74], [2.021, 1.41, 12.513], [2.749, 7.837, 8.256], [1.814, 3.294, 6.175], [8.18, 7.865, 9.421], [1.311, 8.552, 12.469], [5.218, 9.624, 12.747], [4.053, -0.517, 18.69], [3.239, 6.387, 13.711], [6.019, 4.172, 6.563], [0.948, 5.666, 8.513], [6.17, 0.127, 11.84], [5.286, 0.586, 10.559], [9.992, 1.498, 7.662], [7.378, 9.743, 11.274], [1.41, 1.772, 5.764], [3.634, 3.744, 10.011], [2.364, 9.515, 6.29], [7.235, 5.285, 6.418], [3.688, 7.276, 12.432], [3.087, 2.233, 10.148], [0.78, 7.894, 9.823], [6.464, 4.432, 11.252], [6.222, 6.06, 13.81], [4.112, 3.984, 8.481], [5.928, 7.349, 8.428], [10.37, 1.303, 6.081], [6.233, 7.296, 12.718], [0.477, 3.6, 12.355], [1.483, 3.366, 7.773], [6.67, 1.36, 12.706], [4.8, 8.526, 10.506], [6.414, 4.735, 12.871], [2.398, 4.644, 10.582], [8.346, 4.826, 5.302], [9.166, 0.009, 20.858], [3.719, 4.346, 22.771], [10.718, 9.595, 22.768], [7.268, 1.1, 18.916], [7.218, 6.874, 22.581], [5.55, 5.228, 20.949], [0.926, 4.17, 15.786], [3.518, 9.111, 20.358], [1.913, -0.297, 20.993], [0.467, 2.668, 19.361], [0.522, 7.157, 16.557], [10.719, 2.872, 24.157], [0.307, 0.001, 18.778], [8.967, 1.578, 24.528], [5.152, 1.593, 17.413], [1.968, 0.209, 23.051], [3.477, 2.107, 19.773], [5.468, 6.831, 24.536], [3.719, 2.871, 24.154], [5.739, 2.734, 20.576], [5.47, 0.208, 23.051], [3.104, 6.778, 17.161], [3.776, 4.685, 18.758], [9.436, 9.79, 16.166], [3.717, 1.62, 22.568], [5.185, 1.089, 19.453], [7.025, 4.153, 18.408], [1.972, 4.019, 24.588], [3.718, 9.593, 22.765], [8.968, 5.464, 23.068], [1.968, 1.578, 24.522], [3.763, 0.295, 14.752], [2.405, 6.268, 19.131], [8.969, 9.275, 24.585], [10.719, 4.348, 22.775], [7.217, 4.107, 20.472], [10.718, 8.128, 24.164], [10.707, 9.248, 20.509], [9.463, 8.279, 19.1], [5.468, 1.577, 24.523], [10.711, 1.624, 22.57], [9.266, 1.125, 15.279], [5.469, 4.018, 24.586], [10.583, 4.279, 20.403], [10.71, 6.875, 22.582], [8.966, 6.832, 24.543], [3.991, 7.281, 19.911], [7.217, 1.622, 22.568], [9.104, 2.085, 17.236], [8.968, 0.211, 23.054], [7.046, 2.318, 17.263], [5.471, 5.46, 23.064], [7.22, 2.87, 24.156], [8.828, 2.923, 20.536], [6.245, 7.11, 17.719], [0.527, 5.443, 18.899], [10.47, 8.927, 17.527], [3.719, 8.127, 24.16], [7.22, 4.347, 22.773], [1.97, 9.274, 24.582], [9.351, 1.416, 19.332], [5.467, 9.273, 24.583], [1.966, 6.832, 24.535], [8.97, 4.02, 24.589], [1.582, 3.399, 14.244], [3.961, 3.817, 20.595], [7.219, 8.126, 24.162], [2.089, 4.968, 20.894], [1.969, 5.461, 23.065], [7.219, 9.593, 22.768], [3.716, 6.871, 22.58], [8.844, 5.401, 20.894], [7.137, 1.047, 15.613], [4.939, 3.951, 10.936], [1.716, 10.152, 14.036], [1.909, 9.206, 16.461], [6.174, 3.606, 15.894], [4.665, 6.008, 14.47], [5.365, 9.299, 16.438], [0.875, 1.463, 15.116], [1.624, 8.149, 19.43], [7.022, 7.957, 20.182], [5.335, 5.414, 17.051], [8.916, 2.81, 14.164], [2.345, 5.144, 13.395], [2.203, 1.943, 17.502], [9.065, 2.125, 12.155], [5.294, -0.337, 20.902], [9.69, 0.385, 13.406], [5.218, 2.02, 14.554], [9.279, 5.17, 16.569], [3.417, 3.104, 14.925]]}, "run_times": ["melt and quench of 2 cells with the learned potential PET-MAD, 64 runs (164 atoms): 2,146 to 8,077 s each on 4 vCPUs (AMD EPYC, Intel Xeon).", "r²SCAN relaxation, 128 runs (164 atoms): 296 to 2,464 s each on 16 vCPUs (AMD EPYC, Intel Xeon).", "HSE06 single point, 4 runs (164 atoms): 992 to 1,272 s each on 16 vCPUs (Intel Xeon)."]}